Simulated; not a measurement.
{"formula": "SrAu2GeSe2S2", "space_group": "C2", "property": "electronic permittivity and Born charges", "method": {"name": "HSE06 perturbation theory, with the ions held, on the structure from r²SCAN+rVV10", "program": "dft", "known_error": "In our tests of HSE06 on 19 crystals without moments, the electronic permittivity was typically 2% from the measured one, and at worst 35% too low."}, "notes": ["The indices and the reflectance, at normal incidence, hold well below the gap and above the vibrations, and the polarisability is by Clausius and Mossotti's relation. A single permittivity is a mean over directions, and the single index and the reflectance follow from the mean electronic permittivity. The principal indices are listed lowest first, and the birefringence is their spread.", "Tensors have x along a and y in the plane of a and b, and a Born tensor is that of the atom at its site's listed position, with a row for each direction of the field. An element's sites are numbered in the structure's order.", "The structure's stability wasn't tested in HSE06.", "The values leave out spin–orbit coupling."], "caution": "Some of these results are doubtful; see the notes after them.", "values": {"electronic_permittivity": 6.31, "refractive_index": 2.51, "principal_refractive_indices": [2.349, 2.503, 2.67], "birefringence": 0.321, "reflectance_below_the_gap": 0.185, "electronic_polarisability_Å3_per_formula_unit": 30.7, "electronic_permittivity_tensor": [[6.5, 0, -0.38], [0, 5.52, 0], [-0.38, 0, 6.9]], "born_charges_e": [{"site": "Sr", "mean": 2.73, "tensor": [[2.62, 0, 0.17], [0, 3.32, 0], [0.22, 0, 2.25]]}, {"site": "Au1", "mean": 0.41, "tensor": [[0.4, 0, 0.09], [0, -0.04, 0], [-0.01, 0, 0.88]]}, {"site": "Au2", "mean": 0.49, "tensor": [[0.84, 0, -0.09], [0, 0.04, 0], [0.03, 0, 0.59]]}, {"site": "Ge", "mean": 2.63, "tensor": [[2.56, 0, -0.81], [0, 2.71, 0], [-0.72, 0, 2.62]]}, {"site": "Se", "mean": -1.43, "tensor": [[-1.8, 0.17, 0.09], [-0.08, -1.35, 0.11], [0.33, -0.15, -1.14]]}, {"site": "S", "mean": -1.7, "tensor": [[-1.41, -0.02, 0.23], [-0.2, -1.66, -0.07], [-0.09, -0.44, -2.03]]}]}, "structure": {"cell": {"a": 10.358, "b": 7.616, "c": 6.485, "beta": 128.1}, "sites": [["Sr", "2a", 0, 0, 0], ["Au", "2b", 0, 0.3077, 0.5], ["Au", "2b", 0, 0.694, 0.5], ["Ge", "2a", 0, 0.5133, 0], ["Se", "4c", 0.1757, 0.3285, 0.9761], ["S", "4c", 0.1581, 0.6838, 0.3571]], "relaxed_in": "r²SCAN+rVV10", "starting_structure": "a calculated one from the Open Quantum Materials Database"}, "ground_state": {"method": "r²SCAN+rVV10", "program": "dft", "energy_above_hull_meV_per_atom": 55, "magnetic_order": "none"}, "notes_on_the_results": {"notes": ["Those differ slightly, which adds to the error of any difference between the runs, and can by itself fail a check.", "The field's k-mesh was a little too coarse. So HSE06's response is corrected by two thirds of the change that r²SCAN shows from that mesh to a converged one, since HSE06's electronic permittivity changed by about that share in our tests. Uncorrected, the mean electronic permittivity is 6.17.", "Where the gap without exact exchange is narrow or closed, as it is here, HSE06's electronic permittivity can be far off.", "The remaining notes are on the crystal's structure and ground state.", "At its size, the gap in r²SCAN+rVV10 is typically 20 to 40% too narrow, by our tests, and can be under half the real one."]}, "run_times": {"this_property": ["HSE06 single point (8 atoms, 45 k-points): 25 s on 16 vCPUs (Intel Xeon).", "HSE06 DFPT permittivity and Born charges with their ground state (8 atoms, 45 k-points): 22 min on 16 vCPUs (Intel Xeon).", "r²SCAN DFPT permittivity and Born charges with their ground state (8 atoms, 45 k-points): 30 s on 16 vCPUs (AMD EPYC).", "r²SCAN DFPT permittivity and Born charges with their ground state (8 atoms, 108 k-points, further k-points of its own for the field's response): 46 s on 16 vCPUs (AMD EPYC).", "Together these used 6.3 vCPU-hours."]}}